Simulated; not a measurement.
{"formula": "Ba4PtAg", "space_group": "C2/c", "property": "Bader charges", "method": {"name": "r²SCAN+rVV10, with Bader's analysis of the density", "program": "our DFT code", "known_error": "In our tests on over 100 crystals, our DFT code's and VASP's mean charges of an element differed by 0.01 e in the median, and by about 0.3 e at most, in perchlorates, where our DFT code's match a calculation with all the electrons."}, "notes": ["Sites are numbered by element in the order of the structure's list, and are given only where an element's atoms differ by 0.05 e or more.", "A Bader charge is not an oxidation state: in a salt it's usually smaller, and in an alloy it also counts how the atoms share the space.", "Our own script averages the atoms' charges, and gives any maximum of the density on a bond between two like atoms of a non-metal or metalloid to those atoms.", "The values leave out spin–orbit coupling."], "caution": "Some of these results are doubtful; see the notes after them.", "structure": {"cell": {"a": 9.459, "b": 18.255, "c": 7.968, "beta": 125.57}, "sites": [["Ba", "8f", 0.2314, 0.1852, 0.2436], ["Ba", "8f", 0.2315, 0.0537, 0.7319], ["Pt", "4e", 0, 0.0688, 0.25], ["Ag", "4e", 0, 0.5711, 0.25]], "relaxed_in": "r²SCAN+rVV10", "starting_structure": "a calculated one from the Alexandria database"}, "values": {"mean_charges_e": null}, "ground_state": {"method": "r²SCAN+rVV10", "program": "our DFT code", "energy_above_hull_meV_per_atom": 65, "magnetic_order": "ferromagnetic", "kind_of_order_is_decided_in_this_method": false}, "notes_on_the_results": {"notes": ["A run for this analysis departs from the ground state's: a moment differs by 0.41 μB. So one of the two isn't converged, or they are in different states. For that reason its figures, which follow, don't count as the crystal's values.", "Bader charges, in e, as each element's mean: Ba +0.80, Pt −1.83 and Ag −1.36.", "Where an element's atoms differ, their charges by site are: Ba1 +0.62 and Ba2 +0.98.", "The atoms' regions have mean volumes, in Å³, of: Ba 46.7, Pt 44.7 and Ag 48.5.", "The remaining notes are on the crystal's structure and ground state.", "The magnetic order is undecided, since no order with opposed spins was tried. DFT often gives a metal weak moments that the real one lacks, so this one's may not be real."]}, "run_times": {"this_property": ["Our DFT code, r²SCAN+rVV10 single point with Bader charges (12 atoms, 162 k-points, spin-polarised): 9.6 min on 16 vCPUs (AMD EPYC)."]}}